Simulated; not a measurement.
{"formula": "CaAl4Se7", "space_group": "Pmn2_1", "property": "effective masses", "method": {"name": "r²SCAN+rVV10 without spin–orbit coupling or phonons, as the bare bands' conductivity masses, averaged over each edge's carriers at 300 K", "program": "The DFT code and BoltzTraP2 26.3.1", "known_error": "In our tests against HSE06 with spin–orbit coupling, r²SCAN's mean masses were 8% off for the electrons of 12 semiconductors and 13% off for the holes of nine, which were mostly too light."}, "notes": ["A carrier's mass is the harmonic mean over directions.", "The distance to the next band is the least at one k-point, among the states within 0.1 eV of the edge.", "Spin–orbit coupling splits a degenerate valence top, and can make the holes' density-of-states mass lighter.", "Coordinates of k are in the reciprocal axes of the conventional cell.", "The remaining notes are on the crystal's structure and ground state.", "The gap in r²SCAN+rVV10 is typically 20 to 30% too narrow, by our tests."], "values": {"electron_mass_mₑ": 0.49, "electron_masses_by_direction_mₑ": {"along a": 0.25, "along c": 0.72, "along b": 1.3}, "electron_density_of_states_mass_mₑ": 0.53, "effective_density_of_conduction_states_at_300_K_per_cm3": 9.6e+18, "conduction_bottom_at": "Γ", "distance_to_the_next_conduction_band_eV": 0.11, "hole_mass_mₑ": 2.2, "hole_masses_by_direction_mₑ": {"along c": 0.86, "along b": 7.9, "along a": 9.7}, "hole_density_of_states_mass_mₑ": 4.4, "effective_density_of_valence_states_at_300_K_per_cm3": 2.3e+20, "valence_top_at": "zone-boundary point k = (0.5, 0, 0)", "distance_to_the_next_valence_band_eV": 0.0}, "structure": {"cell": {"a": 15.661, "b": 6.493, "c": 6.316}, "sites": [["Ca", "2a", 0, 0.077, 0], ["Al", "4b", 0.1207, 0.65, 0.2212], ["Al", "4b", 0.2493, 0.8356, 0.7324], ["Se", "2a", 0, 0.8183, 0.3696], ["Se", "4b", 0.1148, 0.7178, 0.8514], ["Se", "4b", 0.1159, 0.2997, 0.3249], ["Se", "4b", 0.2519, 0.8071, 0.3462]], "relaxed_in": "r²SCAN+rVV10", "starting_structure": "a calculated one from the Alexandria database"}, "ground_state": {"method": "r²SCAN+rVV10", "program": "dft", "energy_above_hull_meV_per_atom": 60, "magnetic_order": "none"}, "notes_on_the_results": {"notes": ["The valence band comes within 0.02 eV of its top at Γ too.", "Two bands meet at the valence top, to within 5 meV."]}, "run_times": {"this_property": ["r²SCAN+rVV10 single point with band energies, 6 runs (24 atoms, 18 k-points): from 16 s (bands at 24 k-points) to 3.3 min (bands at 320 k-points) on 16 vCPUs (AMD EPYC), summing to 11 min.", "r²SCAN+rVV10 single point with band energies (24 atoms, 18 k-points, bands at 1 k-point): 23 s on 4 vCPUs (AMD EPYC).", "BoltzTraP2, band interpolation and Boltzmann transport (24 atoms, 9 bands, 591 irreducible k-points): 10 s on 4 vCPUs (AMD EPYC).", "Together these used 3.0 vCPU-hours."]}}